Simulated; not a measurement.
{"formula": "Zr3Al4C6", "space_group": "R-3m", "property": "surface energy and work function", "of": {"face": "(1 0 -1 7)", "termination": "Al, with C at 0.55 Å and C at 0.74 Å beneath it as cut"}, "method": {"name": "r²SCAN on a slab", "program": "dft", "known_error": "In our r²SCAN tests, work functions were 0.2 eV too low on average and up to 0.7 (37 faces of 16 crystals), and five elements' mean surface energies within 21% of measurement; compounds' are untested."}, "notes": ["The surface stress is rough: in our test on one face of a metal, it went from 0.8 to 1.9 N/m with the mesh and the thickness.", "The cut isn't flat, but goes round some atoms.", "The cut breaks 16.9 Zr–Zr (3.33 to 3.34 Å), 10.1 Zr–C (2.35 to 2.38 Å), 6.8 Al–C (1.96 to 2.13 Å), 6.8 Zr–Al (3.00 Å) and 1.7 Al–Al (2.66 Å) bonds per nm², for the two new faces together.", "The slab is bare and stoichiometric. A learned potential (PET-OMat) chose its cut and starting positions, from which r²SCAN relaxed it. A reconstruction may have been missed, and no other thickness was tried.", "The remaining notes are on the crystal's structure and ground state.", "A measured crystal that otherwise matches it is reported with a distortion to a lower symmetry, which the calculated one lacks."], "structure": {"cell": {"a": 3.34, "c": 49.184}, "sites": [["Zr", "3a", 0, 0, 0], ["Zr", "6c", 0, 0, 0.3885], ["Al", "6c", 0, 0, 0.148], ["Al", "6c", 0, 0, 0.2314], ["C", "6c", 0, 0, 0.0837], ["C", "6c", 0, 0, 0.192], ["C", "6c", 0, 0, 0.3055]], "relaxed_in": "r²SCAN", "starting_structure": "a measured one from the Crystallography Open Database", "slab": {"atoms": 52, "thickness_A": 10.7, "surface_cell": {"a": 3.34, "b": 17.81, "gamma": 95.4}}}, "values": {"surface_energy_J_per_m2": 1.73, "work_function_eV": 4.05, "tensile_surface_stress_averaged_over_directions_N_per_m": 1.1, "outer_atoms_move_out_from_slab_middle_A": {"Al": -0.24}}, "ground_state": {"method": "r²SCAN", "program": "dft", "energy_above_hull_meV_per_atom": 33, "magnetic_order": "none"}, "notes_on_the_results": {"notes": ["The remaining notes are on the crystal's structure and ground state.", "The crystal's relaxation began in space group R3m with 13 atoms in the primitive cell, and ended within 0.03 Å of the higher symmetry of space group R-3m."]}, "run_times": {"this_property": ["The learned potential PET-OMat, first guess at the structure, which DFT may not use (13 atoms): 10 s on 4 vCPUs (AMD EPYC).", "The learned potential PET-OMat, screening and relaxations of candidate slabs, 3 runs (at most 112 atoms): from 81 s (1 face) to 2.5 min (15 faces) on 16 vCPUs, summing to 5.5 min.", "r²SCAN relaxation in a fixed cell, 3 runs (cell with vacuum): from 7 s (13 atoms, 121 k-points, 3 steps) to 5.5 min (52 atoms, 33 k-points, 8 steps) on 16 vCPUs (AMD EPYC), summing to 9.9 min.", "r²SCAN single point (13 atoms, 289 k-points, cell with vacuum): 13 s on 4 vCPUs (AMD EPYC).", "r²SCAN single point, 5 runs: from 9 s (13 atoms, 1,156 k-points) to 2.6 min (52 atoms, 68 k-points, cell with vacuum) on 16 vCPUs, summing to 6.0 min.", "Together these used 5.7 vCPU-hours.", "These runs were for 3 cuts of its faces together."]}}